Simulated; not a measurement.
{"formula": "YHf2N3", "space_group": "P-3m1", "property": "plasma frequency and Fermi velocity", "method": {"name": "r²SCAN", "program": "The DFT code and BoltzTraP2 26.3.1", "known_error": "In our tests on 28 metals, its plasma frequencies missed the measured ones by 13% in the median and were mostly too high, most of all in the magnets Fe and FeSn, at 1.7 and 2.6 times the measured."}, "notes": ["BoltzTraP2 interpolated the bands from 5439 irreducible k-points. The sums over the Fermi surface are at 300 K, without spin–orbit coupling. The plasma frequency is Drude's, unscreened. All electrons are taken to have one mean free path λ, which isn't calculated. Correlations that make electrons heavier are left out."], "values": {"plasma_frequency_eV": 6.73, "rms_fermi_velocity_1e5_m_per_s": 9.31, "resistivity_times_mean_free_path_1e-16_ohm_m2": 10.5, "lowest_plasma_frequency_eV": 6.7, "highest_plasma_frequency_eV": 6.79, "resistivity_times_mean_free_path_along_best_axis_1e-16_ohm_m2": 10.4, "resistivity_times_mean_free_path_along_worst_axis_1e-16_ohm_m2": 10.7}, "structure": {"cell": {"a": 3.262, "c": 8.09}, "sites": [["Y", "1a", 0, 0, 0], ["Hf", "2d", "1/3", "2/3", 0.3379], ["N", "1b", 0, 0, 0.5], ["N", "2d", "1/3", "2/3", 0.8121]], "relaxed_in": "r²SCAN", "starting_structure": "a calculated one from the Open Quantum Materials Database"}, "ground_state": {"method": "r²SCAN", "program": "dft", "energy_above_hull_meV_per_atom": 16, "magnetic_order": "none"}, "notes_on_the_results": {"notes": ["The plasma frequency is 6.70 eV in the ab plane and 6.79 along c, with a root mean square of 6.73.", "The resistivity times λ is 10.4 × 10⁻¹⁶ Ω m² in the ab plane and 10.7 along c, with a harmonic mean of 10.5."]}, "run_times": {"this_property": ["r²SCAN single point with band energies, 6 runs (6 atoms, 576 k-points): from 10 s (bands at 119 k-points) to 13 s (bands at 320 k-points) on 4 vCPUs (AMD EPYC), summing to 72 s.", "r²SCAN single point with band energies, 4 runs (6 atoms, 576 k-points): from 8 s (bands at 846 k-points) to 21 s (bands at 2,719 k-points) on 16 vCPUs (AMD EPYC), summing to 55 s.", "BoltzTraP2, band interpolation and Boltzmann transport, 4 runs (6 atoms, 3 bands): from 8 s (303 irreducible k-points) to 27 s (2,114 irreducible k-points) on 4 vCPUs (Intel Xeon), summing to 53 s.", "BoltzTraP2, band interpolation and Boltzmann transport (6 atoms, 3 bands, 5,439 irreducible k-points): 1.7 min on 32 vCPUs (AMD EPYC).", "Together these used 78 vCPU-minutes."]}}